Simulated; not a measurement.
{"formula": "MnFe2Ir5", "space_group": "Pbam", "property": "electric field gradients and quadrupole couplings", "method": {"name": "r²SCAN", "program": "dft", "known_error": "These runs use the DFT code's usual PAW data, as the ground state did."}, "notes": ["The gradients are for atoms at rest. Vzz is the tensor's principal value of largest size. A coupling is the size of eQVzz/h, for the isotope's tabulated quadrupole moment Q (Stone, IAEA, INDC(NDS)-0833, 2021). A site's number counts its element's sites in the structure's order.", "Spin–orbit coupling is left out, which can move the gradients at and beside Ir. In our tests it moved some heavy elements' by next to nothing, and Bi's in Bi₂Se₃ by over half.", "The gradients are those of the magnetic state, whose order, uneven filling of the orbitals or slight distortion can give a site a gradient or an asymmetry that the structure's symmetry forbids. Where it makes a site's atoms differ, the largest is given. An NQR line leaves out the hyperfine field of that order, which would split it.", "The remaining notes are on the crystal's structure and ground state.", "r²SCAN puts the magnetic metals Cr, Fe and Co too low in energy beside many of their compounds, so one that has been made can seem unstable, most of all where that element is among its competing phases.", "r²SCAN can give a metal moments that are too large, or that the real one lacks, and can choose the wrong order."], "caution": "Some of these results are doubtful; see the notes after them.", "structure": {"cell": {"a": 5.343, "b": 10.634, "c": 3.837}, "sites": [["Mn", "2a", 0, 0, 0], ["Fe", "4h", 0.2317, 0.3694, 0.5], ["Ir", "2c", 0, 0.5, 0], ["Ir", "4g", 0.0218, 0.7514, 0], ["Ir", "4h", 0.2319, 0.1201, 0.5]], "relaxed_in": "r²SCAN", "starting_structure": "a calculated one from the Alexandria database"}, "values": {"sites": {"Mn": {"Vzz_1e21_V_per_m2": 2.52, "asymmetry": 0.66, "isotope": "55Mn", "quadrupole_coupling_size_MHz": 20.1, "highest_NQR_line_MHz": 5.64}, "Fe": {"Vzz_1e21_V_per_m2": -1.04, "asymmetry": 0.86}, "Ir1": {"Vzz_1e21_V_per_m2": 12.5, "asymmetry": 0.2, "Vzz_axis": "at 34° to its shortest bond (to Mn)", "isotope": "191Ir", "quadrupole_coupling_size_MHz": 247, "highest_NQR_line_MHz": 124}, "Ir2": {"Vzz_1e21_V_per_m2": -6.64, "asymmetry": 0.76, "Vzz_axis": "at 55° to its shortest bond (to Mn)", "isotope": "191Ir", "quadrupole_coupling_size_MHz": 131, "highest_NQR_line_MHz": 71.5}, "Ir3": {"Vzz_1e21_V_per_m2": 8.46, "asymmetry": 0.59, "Vzz_axis": "at 47° to its shortest bond (to Mn)", "isotope": "191Ir", "quadrupole_coupling_size_MHz": 167, "highest_NQR_line_MHz": 88.2}}}, "ground_state": {"method": "r²SCAN", "program": "dft", "energy_above_hull_meV_per_atom": 50, "magnetic_order": "antiferromagnetic"}, "notes_on_the_results": {"notes": ["By Löwdin's projections in the DFT code, Ir1's d orbitals hold 8.01 electrons, and dxy + dx²−y² − (dxz + dyz)/2 − dz² is −0.10, with z along the axis of Vzz; Ir2's d orbitals hold 7.99 electrons, and dxy + dx²−y² − (dxz + dyz)/2 − dz² is +0.06, with z along the axis of Vzz; Ir3's d orbitals hold 8.02 electrons, and dxy + dx²−y² − (dxz + dyz)/2 − dz² is −0.09, with z along the axis of Vzz. These counts move charge from anions to cations, so they compare only between sites with like neighbours, and to about 0.03 electron. A positive imbalance makes Vzz more positive, but uneven p orbitals, which aren't counted, often outweigh it.", "The gradient at Ir1, Ir2 and Ir3 is less sure than the known error says.", "At Mn and Fe, a coarser mesh of k-points may change the gradient by up to a quarter, or by 0.04 × 10²¹ V/m² where it is small.", "Where the asymmetry is near 1, Vzz's sign and axis say little."]}, "run_times": {"this_property": ["r²SCAN single point with electric field gradients (16 atoms, 840 k-points, spin-polarised): 79 s on 16 vCPUs (Intel Xeon).", "r²SCAN single point with electric field gradients on a coarser k-mesh as a check (16 atoms, 420 k-points, spin-polarised): 79 s on 16 vCPUs (Intel Xeon).", "r²SCAN single point (16 atoms, 420 k-points, spin-polarised): 2.2 min on 16 vCPUs (Intel Xeon).", "Together these used 77 vCPU-minutes."]}}